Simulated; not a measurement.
{"material": "amorphous Si₄₀Al₃₈Hf₂₂ oxide", "family": "amorphous high-κ oxides", "design": {"base": "Al", "second": "Si", "second_percent": 40, "third": "Hf", "third_percent": 22, "fourth": null, "fourth_percent": 0, "nitrogen": 0}, "nominal_atomic_percent": {"Al": 13.52, "Hf": 7.83, "O": 64.41, "Si": 14.23}, "method": "One cell of this glass, which learned potentials quenched from the melt and DFT then relaxed. One cell's values scatter about the glass's. Springs kept the hot anions from pairing. So fast a quench leaves more disorder than a real glass has, and the composition may really crystallise or unmix. VASP then calculated the cells in r²SCAN+rVV10 at one k-point, without spin. A cell counts as relaxed if no force is over 0.15 eV/Å. A learned potential proposes how the ions follow a strain or a field, and directions in which it slides are pinned. That can leave one cell's modulus a fifth too high. The moduli are Voigt's averages, an upper bound. Neighbours are counted within 1.32 times the cation's usual distance to its three nearest anions, and their means are over the cations. The mean bond length averages each kind of bond's median. The formation energy is from the elements' crystals and molecules, whose runs had their own cutoff and k-meshes, with no correction. The electrons' responses are plain r²SCAN's. The spectrum is of independent electrons on a finer mesh, with the empty bands raised by HSE06's shift. Tauc's line is fitted where α is 30,000 to 200,000 per cm, and no gap is given where it ends well below the cells' lowest transitions. The index is at 633 nm, from ε∞ in a finite field, with that spectrum's dispersion.", "check_against_measurements": {"summary": "Against measurements on dense films and bulk glasses of oxides and oxynitrides, this method's mean error, and its root-mean-square error in a change, were: density 1% low and 5% (45 cases); Young's modulus 18% low and 21% (29 cases); index 1% high and 3% (34 cases); dielectric constant κ 3% low and 37% (76 cases); Tauc gap 13% low and 23% (31 cases, and 1 with no value). Over amorphous materials of all sorts, they were 1% high and 2% for 50 bond lengths, and 1% high and 13% for 53 coordination numbers. No formation energy or thermal conductivity was compared.", "properties": {"density": {"bar": "met", "least_change_taken_as_resolved": "12%"}, "Young's modulus": {"bar": "missed, with an error in a change of 21% (23% among films), against a bar of 11% and 64% for predicting no change", "least_change_taken_as_resolved": "26%"}, "refractive index": {"bar": "missed, with an error in a change of 4.1% among films, against a bar of 3.5% and 19% for predicting no change", "least_change_taken_as_resolved": "7%"}, "dielectric constant κ": {"bar": "missed, with an error in a change of 37% (45% among films), against a bar of 15% and 90% for predicting no change", "least_change_taken_as_resolved": "57%"}, "Tauc gap": {"bar": "missed, with an error in a change of 23%, against a bar of 9% and 39% for predicting no change", "least_change_taken_as_resolved": "26%"}, "mean bond length": {"bar": "missed, with an error in a change of 2.7% among films, against a bar of 2% and 22% for predicting no change", "least_change_taken_as_resolved": "4%"}, "mean coordination number": {"bar": "missed, with an error in a change of 13% (15% among films), against a bar of 10% and 69% for predicting no change", "least_change_taken_as_resolved": "17%"}}}, "atoms_in_the_cell": {"Al": 14, "Hf": 8, "O": 67, "Si": 15}, "density_g_per_cm3": 4.185, "youngs_modulus_gpa": 101.069, "mean_coordination": 4.757, "mean_bond_length_angstrom": 1.829, "formation_energy_ev_per_atom": -3.199, "bulk_modulus_gpa": 60.801, "shear_modulus_gpa": 41.322, "failures": [], "structure_from_the_learned_potential": {"cubic_cell_side_angstrom": 10.991, "positions_angstrom": {"Al": [[4.065, 7.479, 2.256], [2.356, 2.304, 3.176], [0.025, 8.446, 9.373], [3.147, 0.129, 4.444], [3.858, 0.104, 1.3], [2.657, 3.056, 5.94], [0.137, 5.488, 10.502], [4.856, 3.58, 4.495], [1.165, 4.145, 1.583], [8.627, 10.141, 10.065], [0.531, 4.944, 7.593], [3.997, 3.298, 0.473], [2.387, 9.605, 7.722], [6.154, 6.185, 7.112]], "Hf": [[5.161, 3.001, 7.933], [6.565, 1.067, 0.47], [6.539, 9.224, 1.9], [8.744, 4.117, 0.848], [2.025, 5.68, 4.454], [7.733, 4.968, 3.988], [4.514, 8.52, 4.887], [8.403, 5.147, 8.741]], "O": [[6.433, 8.362, 3.992], [9.674, 4.454, 7.002], [10.757, 3.983, 0.525], [7.274, 5.388, 10.546], [5.543, 7.08, 1.359], [1.76, 6.246, 7.807], [2.506, 9.469, 4.536], [8.799, 3.404, 9.731], [5.751, 1.45, 6.919], [1.866, 5.255, 0.135], [1.442, 4.386, 6.014], [1.175, 7.303, 5.179], [5.832, 7.773, 6.208], [9.242, 1.246, 3.279], [7.699, 2.524, 1.104], [10.721, 9.288, 4.422], [2.71, 7.472, 1.256], [7.711, 10.404, 0.487], [10.305, 8.111, 2.141], [1.089, 5.335, 2.862], [6.642, 4.467, 7.811], [0.596, 2.622, 2.914], [5.271, 1.918, 4.334], [7.602, 6.93, 8.077], [1.666, 1.423, 9.763], [3.137, 0.71, 2.795], [7.875, 7.926, 1.143], [7.472, 5.329, 1.951], [2.323, 1.58, 4.965], [9.816, 8.882, 10.634], [2.966, 2.342, 7.546], [8.716, 7.302, 4.113], [9.992, 8.183, 8.026], [7.791, 9.48, 8.718], [4.51, 5.927, 7.669], [9.711, 6.224, 0.395], [5.288, 10.271, 0.702], [8.496, 9.739, 3.22], [0.851, 7.255, 10.335], [6.721, 0.318, 2.57], [4.51, 9.089, 2.818], [8.626, 2.106, 7.441], [4.694, 10.624, 5.265], [3.111, 3.756, 4.08], [2.534, 10.546, 0.355], [3.342, 10.722, 8.659], [7.305, 6.095, 5.631], [3.373, 7.122, 9.666], [3.708, 3.219, 9.673], [1.102, 3.749, 8.771], [5.858, 4.716, 3.77], [9.144, 0.754, 9.663], [10.367, 5.616, 8.932], [7.864, 3.445, 5.268], [10.262, 2.583, 5.241], [4.657, 1.689, 0.757], [5.07, 4.612, 0.77], [4.415, 3.724, 6.192], [1.112, 9.743, 6.583], [1.224, 9.705, 9.193], [3.345, 8.234, 7.162], [6.707, 1.878, 9.439], [8.216, 8.687, 6.185], [2.613, 3.137, 1.551], [3.71, 6.832, 3.93], [9.314, 3.877, 2.985], [7.347, 0.386, 5.059]], "Si": [[10.118, 2.576, 3.616], [9.609, 8.558, 3.525], [2.264, 2.693, 8.965], [9.416, 7.751, 0.834], [3.233, 6.822, 8.041], [1.087, 8.912, 5.221], [9.095, 3.113, 6.256], [8.42, 8.379, 7.764], [2.338, 6.824, 10.868], [7.991, 0.282, 3.569], [8.332, 1.971, 9.039], [2.239, 10.89, 9.839], [6.266, 5.679, 0.863], [5.835, 0.88, 5.418], [7.356, 7.721, 5.204]]}}, "structure_relaxed_by_dft": {"cubic_cell_side_angstrom": 10.939, "positions_angstrom": {"Al": [[4.021, 7.502, 2.246], [2.36, 2.281, 3.179], [0.055, 8.348, 9.267], [3.1, 0.132, 4.457], [3.899, 10.866, 1.407], [2.647, 3.072, 5.93], [0.209, 5.309, 10.341], [4.851, 3.6, 4.48], [1.165, 4.106, 1.599], [8.641, 10.09, 10.026], [0.498, 4.968, 7.525], [4.026, 3.223, 0.538], [2.382, 9.616, 7.691], [6.118, 6.16, 7.081]], "Hf": [[5.127, 2.989, 7.934], [6.542, 1.019, 0.443], [6.54, 9.13, 1.83], [8.731, 4.073, 0.843], [2.01, 5.66, 4.431], [7.717, 4.965, 3.966], [4.471, 8.512, 4.881], [8.338, 5.18, 8.724]], "O": [[6.349, 8.301, 3.934], [9.638, 4.434, 6.946], [10.741, 3.88, 0.51], [7.219, 5.388, 10.49], [5.503, 7.064, 1.372], [1.731, 6.277, 7.757], [2.477, 9.414, 4.522], [8.766, 3.423, 9.675], [5.711, 1.444, 6.902], [1.894, 5.207, 0.182], [1.425, 4.389, 6.006], [1.137, 7.259, 5.195], [5.785, 7.745, 6.172], [9.199, 1.204, 3.231], [7.645, 2.503, 1.084], [10.653, 9.231, 4.377], [2.672, 7.475, 1.249], [7.744, 10.326, 0.516], [10.257, 8.019, 2.095], [1.042, 5.31, 2.863], [6.606, 4.461, 7.787], [0.606, 2.587, 2.902], [5.268, 1.94, 4.303], [7.554, 6.953, 8.036], [1.615, 1.44, 9.756], [3.11, 0.688, 2.812], [7.848, 7.811, 1.065], [7.463, 5.302, 1.94], [2.309, 1.591, 4.98], [9.788, 8.773, 10.529], [2.89, 2.414, 7.562], [8.652, 7.233, 4.064], [9.964, 8.182, 7.907], [7.788, 9.498, 8.655], [4.466, 5.899, 7.605], [9.706, 6.103, 0.337], [5.31, 10.144, 0.597], [8.433, 9.653, 3.173], [0.864, 7.159, 10.237], [6.651, 0.285, 2.539], [4.439, 9.159, 2.734], [8.591, 2.086, 7.407], [4.661, 10.589, 5.248], [3.094, 3.764, 4.085], [2.554, 10.479, 0.388], [3.322, 10.739, 8.632], [7.273, 6.065, 5.625], [3.385, 7.082, 9.63], [3.695, 3.191, 9.697], [1.091, 3.875, 8.864], [5.823, 4.77, 3.765], [9.098, 0.784, 9.668], [10.291, 5.661, 8.835], [7.81, 3.423, 5.232], [10.213, 2.533, 5.216], [4.655, 1.602, 0.82], [5.054, 4.578, 0.806], [4.406, 3.699, 6.178], [1.095, 9.73, 6.558], [1.232, 9.654, 9.167], [3.342, 8.243, 7.128], [6.661, 1.903, 9.383], [8.151, 8.675, 6.106], [2.627, 3.12, 1.584], [3.667, 6.854, 3.907], [9.283, 3.843, 2.967], [7.311, 0.369, 5.027]], "Si": [[10.072, 2.531, 3.592], [9.557, 8.485, 3.471], [2.225, 2.738, 9.003], [9.397, 7.633, 0.769], [3.216, 6.819, 8.002], [1.054, 8.867, 5.212], [9.045, 3.091, 6.217], [8.384, 8.39, 7.686], [2.333, 6.775, 10.825], [7.934, 0.256, 3.525], [8.293, 1.986, 9.001], [2.228, 10.858, 9.838], [6.24, 5.66, 0.878], [5.809, 0.894, 5.394], [7.286, 7.681, 5.157]]}}, "run_times": ["melt and quench on the learned potential PET-MAD-S 1.6 (with VASP's single points, to correct its pressure), 6 runs (101 to 104 atoms): 3,355 to 7,280 s each on 4 vCPUs (AMD EPYC, Intel Xeon).", "r²SCAN+rVV10 relaxation in VASP, 6 runs (101 to 104 atoms): 365 to 781 s each on 16 vCPUs (AMD EPYC, Intel Xeon).", "r²SCAN response to a field in VASP, 4 runs (101 to 104 atoms): 1,263 to 2,077 s each on 16 vCPUs (AMD EPYC, Intel Xeon).", "r²SCAN+rVV10 force constants in VASP, 4 runs (101 to 104 atoms): 542 to 841 s each on 16 vCPUs (AMD EPYC).", "r²SCAN+rVV10 elastic constants in VASP, 6 runs (101 to 104 atoms): 840 to 1,162 s each on 16 vCPUs (AMD EPYC).", "HSE06 levels in VASP, 4 runs (101 to 104 atoms): 128 to 267 s each on 16 vCPUs (AMD EPYC).", "r²SCAN optical spectrum in VASP, 4 runs (101 to 104 atoms): 474 to 806 s each on 16 vCPUs (AMD EPYC).", "r²SCAN response to a field in VASP (again, by damped steps, as the Born charges had missed their sum rule) (104 atoms): 2,233 s on 16 vCPUs (AMD EPYC)."]}